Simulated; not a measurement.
{"formula": "AlVTe2O8", "space_group": "P2_1/c", "property": "relaxed structure and ground state", "method": {"name": "r²SCAN", "program": "dft", "spin_orbit_shift_from": {"band gap": "r²SCAN+SOC", "formation energy": "r²SCAN+SOC"}, "in_general": "The crystal is relaxed with density functional theory in a plane-wave PAW code, using r²SCAN, a meta-GGA functional, with spin. DFT starts from a learned potential's guess (PET-MAD or PET-OMat) where that lies near the starting structure, and from the starting structure too where the guess goes far. A few collinear magnetic orders are tried wherever a moment survives, and the relaxation keeps the starting symmetry unless such an order lowers it. All this is at 0 K, for perfectly ordered crystals, without zero-point energy, spin–orbit coupling, a Hubbard U or long-range dispersion forces."}, "values": {"volume_Å3_per_atom": 13.1, "density_g_per_cm3": 4.87, "formation_energy_eV_per_atom": -1.967, "cohesive_energy_eV_per_atom": 4.93, "band_gap_eV": 3.05, "least_direct_gap_eV": 3.07, "formation_energy_with_spin_orbit_eV_per_atom": -1.958, "band_gap_with_spin_orbit_eV": 3.04, "magnetic_order": "none"}, "structure": {"cell": {"a": 8.009, "b": 4.825, "c": 17.666, "beta": 112.89}, "sites": [["Al", "4e", 0.0103, 0.2483, 0.1753], ["V", "4e", 0.2709, 0.2256, 0.4277], ["Te", "4e", 0.2052, 0.6649, 0.0692], ["Te", "4e", 0.3257, 0.7363, 0.7785], ["O", "4e", 0.035, 0.0812, 0.5808], ["O", "4e", 0.0982, 0.0459, 0.9], ["O", "4e", 0.0983, 0.568, 0.25], ["O", "4e", 0.2169, 0.5685, 0.8615], ["O", "4e", 0.2283, 0.0752, 0.2143], ["O", "4e", 0.328, 0.1116, 0.5327], ["O", "4e", 0.3698, 0.6096, 0.18], ["O", "4e", 0.4429, 0.1295, 0.9181]], "relaxed_in": "r²SCAN", "starting_structure": "a measured one from the Crystallography Open Database", "before_relaxation": {"space_group": "P2_1/c", "cell": {"a": 7.935, "b": 4.841, "c": 17.697, "beta": 112.86}, "sites": [["Al", "4e", 0.0121, 0.2488, 0.1756], ["V", "4e", 0.2713, 0.2241, 0.4285], ["Te", "4e", 0.2065, 0.6642, 0.0697], ["Te", "4e", 0.3295, 0.7344, 0.7791], ["O", "4e", 0.0339, 0.0806, 0.5798], ["O", "4e", 0.0967, 0.0465, 0.9007], ["O", "4e", 0.0995, 0.5707, 0.2507], ["O", "4e", 0.2224, 0.5689, 0.8616], ["O", "4e", 0.2324, 0.0759, 0.2144], ["O", "4e", 0.3317, 0.1088, 0.534], ["O", "4e", 0.3723, 0.6117, 0.1797], ["O", "4e", 0.4444, 0.1263, 0.9202]]}}, "measured": ["Measured at 298 K: a = 7.935 Å, b = 4.841 Å, c = 17.697 Å and β = 112.86° (Bae et al., Inorganic Chemistry, 2016; COD 4344686). The relaxed volume is 0.4% larger. In the measured cell, the relaxed fractional coordinates put every atom within 0.05 Å of its measured place."], "notes_on_the_results": {"notes": ["Relaxed AlVTe₂O₈: space group P2_1/c, 48 atoms in the primitive cell, 13.10 Å³ per atom, 4.87 g/cm³", "Neighbours: Al has 6 O at 1.81 to 2.04 Å [AlO₆ octahedron, uneven bonds, angles 80 to 99°]. V has 4 O at 1.61 to 1.81 Å [VO₄ tetrahedron, uneven bonds]. Te1 has 3 O (1 at 1.88 and 2 at 1.91 Å) [TeO₃ trigonal pyramid]. Te2 has 4 O at 1.86 to 2.14 Å. O1 and O5 have 1 Te at 1.86 to 1.88 Å and 1 Al at 1.81 to 1.94 Å (Te–O–Al 133 to 136°). O2 has 1 V at 1.69 Å and 1 Al at 1.91 Å (V–O–Al 142°). O3 has 1 Te at 1.94 Å and 2 Al at 1.97 and 2.04 Å. O4 has 1 V at 1.78 Å, 1 Al at 1.90 Å (V–O–Al 123°) and 1 Te at 2.14 Å. O6 has 1 V at 1.81 Å and 1 Te at 1.91 Å (V–O–Te 127°). O7 has 2 Te at 1.91 and 2.05 Å (123° apart). O8 has 1 V at 1.61 Å. The shortest Al–V distance is 3.24 Å and Al–Al 3.63 Å.", "The strongest bonds, judged by their lengths, form layers, and the shortest contact between those is Te–O at 2.81 Å.", "Formation energy: −1.967 eV per atom, from fcc Al (space group Fm-3m), bcc V (space group Im-3m), trigonal Te (space group P3_121) and O₂ molecules.", "Magnetism: no moments survive from a start with parallel spins.", "Band gap (r²SCAN): 3.05 eV, indirect, from a point near k = (0.35, 0, −0.43) to the zone-boundary point k = (0.5, 0, 0). At their nearest, the two edges' k-points lie 0.21 Å⁻¹ apart. The least direct gap is 3.07 eV, at a point near k = (0.42, 0, −0.57). Here k is in the reciprocal axes of the conventional cell.", "Band gap in r²SCAN, with spin–orbit coupling: 3.04 eV, against 3.05 eV without it. With it the least direct gap is 3.06 eV.", "In r²SCAN the coupling raises the formation energy by 0.009 eV per atom, to −1.958."]}, "run_times": {"this_calculation": ["The learned potential PET-OMat, first guess at the structure, which DFT may not use (48 atoms): 19 s on 4 vCPUs (AMD EPYC).", "r²SCAN single point (48 atoms, 16 k-points, spin-polarised): 32 s on 16 vCPUs (AMD EPYC).", "r²SCAN single point (48 atoms, 12 k-points): 14 s on 4 vCPUs (AMD EPYC).", "r²SCAN relaxation, 2 runs (48 atoms): 31 s (16 k-points, 10 steps) and 42 s (70 k-points, 2 steps) on 16 vCPUs (AMD EPYC).", "r²SCAN single point with band energies, 3 runs (48 atoms, 16 k-points): from 12 s (bands at 20 k-points) to 46 s (bands at 46 k-points) on 16 vCPUs, summing to 78 s.", "r²SCAN+SOC single point with band energies (48 atoms, 12 k-points, bands at 16 k-points): 32 s on 16 vCPUs (Intel Xeon).", "Together these used 60 vCPU-minutes."]}}